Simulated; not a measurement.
{"formula": "Bi4In2S9", "space_group": "P-3c1", "property": "point defect", "of": {"defect": "S on Bi's site", "site": ["Bi", "4d", "1/3", "2/3", 0.3137]}, "method": {"name": "HSE06 supercell at one k-point, with the atoms held where r²SCAN+rVV10 left them after a search in PBEsol, and corrected for its size", "program": "VASP 6.6.1, with our DFT code for the band gap and the permittivities, and pydefect 0.10.1 for the correction"}, "notes": ["Charges from +1 to −1 were calculated, in a supercell of 90 atoms whose images lie 11.9 Å apart. There, at one mean-value k-point, away from Γ, VASP relaxed 14 defect structures with PBEsol, and then, with r²SCAN+rVV10, the best at each charge that the defect held. A relaxation stops, often at its first step in the second functional, once it is predicted to gain under 4 meV more in the first or 8 meV in the second, and that gain is counted. One that runs out of steps may have up to 50 meV left. The size correction (after Kumagai and Oba) uses a static permittivity of 36 to 42 by axis. Of two sites it is on the one that is lowest at a charge of +1, by 0.28 eV in PBEsol. Its other charges were started only there, and on another site its levels may differ.", "The remaining notes are on the crystal's structure and ground state.", "The ground state's band edges weren't searched for again with spin–orbit coupling, so its gap with that may be too wide. The ground state's two gaps alone don't show whether spin–orbit coupling has inverted the bands.", "Without spin–orbit coupling, the gap in r²SCAN+rVV10 of a compound of Pb, Bi or Po can be far wider than the real one, as it is in PbTe and Bi₂Te₃.", "With spin–orbit coupling a gap in r²SCAN+rVV10 is usually too narrow, unless the bands are inverted, so it needn't be nearer the real one than the gap without."], "caution": "Some of these results are doubtful; see the notes after them.", "structure": {"cell": {"a": 6.896, "c": 18.559}, "sites": [["Bi", "4d", "1/3", "2/3", 0.02], ["Bi", "4d", "1/3", "2/3", 0.3137], ["In", "4c", 0, 0, 0.1509], ["S", "6f", 0.2833, 0, 0.25], ["S", "12g", 0.0316, 0.348, 0.9142]], "relaxed_in": "r²SCAN+rVV10", "starting_structure": "a calculated one from the Alexandria database"}, "values": {"host_band_gap_eV": 1.26, "stable_charges": [1, -1], "transition_levels": [{"charges": "+1/-1", "above_valence_band_eV": 0.56, "below_conduction_band_eV": 0.69}]}, "ground_state": {"method": "r²SCAN+rVV10", "program": "our DFT code", "energy_above_hull_meV_per_atom": 69, "magnetic_order": "none"}, "notes_on_the_results": {"notes": ["VASP then ran HSE06 on four of the defect's structures and on the perfect cell, with the atoms held. Those are the states that were stable in r²SCAN or might become so, and the hybrid hasn't tested any other charge. The valence-band top is the perfect cell's highest level, moved by r²SCAN's step from its k-point to the true top, and the gap of 1.3 eV is HSE06's by our DFT code. These values leave out spin–orbit coupling, which narrows the ground state's gap by 0.34 eV.", "As the Fermi level rises through the gap, the defect's charge goes from +1 to −1. (+1/−1) lies 0.56 eV above the valence-band top and 0.69 eV below the conduction-band bottom. It takes more than one electron at once (negative U), and there the charge 0 lies 0.16 eV higher.", "Counting from the valence-band top, the study from r²SCAN+rVV10's energies, in the same gap, has (+1/−1) at 0.46 eV.", "At a charge of +1, it has 3 S at 2.06 to 2.13 Å, where Bi had 6 S at 2.76 to 2.84 Å (of which 3 S are now 4.27 to 4.30 Å away), and lies 2.0 Å off the site. At a charge of −1, it has 2 S at 2.07 to 2.11 Å, where Bi had 6 S at 2.76 to 2.84 Å (of which 4 S are now 2.99 to 3.81 Å away), and lies 1.5 Å off the site.", "At a charge of +1 it has moved so far that it is really an interstitial beside a vacancy. Only the nearest neighbours are listed, so longer bonds may be left out."], "on_the_method": {"known_error": "This sort of defect wasn't checked systematically, but donors' levels deeper than 0.1 eV were 0.3 eV from measured ones on average, and anion vacancies' 0.5 eV."}}, "run_times": {"this_property": ["Our DFT code, r²SCAN single point (30 atoms, 36 k-points): 43 s on 4 vCPUs (Intel Xeon Platinum 8259CL).", "Our DFT code, r²SCAN single point (30 atoms, 72 k-points): 13 s on 16 vCPUs (AMD EPYC).", "Our DFT code, r²SCAN single point with band energies, 2 runs (30 atoms, 36 k-points): 11 s (bands at 4 k-points) and 26 s (bands at 48 k-points) on 16 vCPUs (AMD EPYC).", "Our DFT code, HSE06 single point (30 atoms, 36 k-points): 3.1 min on 32 vCPUs (AMD EPYC).", "Our DFT code, r²SCAN single point with band energies (30 atoms, 36 k-points, bands at 4 k-points): 18 s on 4 vCPUs (AMD EPYC 9R45).", "Our DFT code, r²SCAN DFPT Γ-point phonons, permittivity and Born charges with their ground state (30 atoms, 36 k-points, further k-points of its own for the field's response): 11 s on one H100 GPU.", "pydefect, finite-size charge corrections, 20 runs: 2 to 5 s each on 4 vCPUs, summing to 56 s.", "Its runs, timed or not, include those on the perfect crystal, and the semilocal search for the defect's structures."]}}